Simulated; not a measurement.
{"formula": "NaIF6", "space_group": "R-3", "property": "spin–orbit splittings at the band edges", "method": {"name": "r²SCAN with spin–orbit coupling", "program": "dft", "known_error": "In our tests on 11 semiconductors with no atom heavier than tellurium, r²SCAN's split-off energies were typically 5% under the measured ones (in Carrier and Wei, arXiv:cond-mat/0403409), while its gaps are usually too narrow, and its spin splittings have had only one test against measurement (Sakano et al., arXiv:1205.3005)."}, "notes": ["The bands, and so the gap, were made self-consistent with spin–orbit coupling, with no atom moved.", "The crystal has an inversion, which with time reversal keeps every level twofold, so no band's spins are split.", "Coordinates of k are in the reciprocal axes of the conventional cell.", "The remaining notes are on the crystal's structure and ground state.", "The gap of a halide in r²SCAN is typically 25 to 35% too narrow, by our tests.", "With spin–orbit coupling a gap in r²SCAN is usually too narrow, so it needn't be nearer the real one than the gap without."], "values": {"r²SCAN_gap_without_the_coupling_eV": 4.57, "r²SCAN_gap_with_the_coupling_eV": 4.12, "valence_top_at": "near k = (0.4, −0.1, 1.5)", "conduction_bottom_at": "zone-boundary point k = (0.5, 0, 0.5)", "valence_spin_splitting_meV": 0, "valence_spin_splitting_coefficient_α_eV_Å": 0, "conduction_spin_splitting_meV": 0, "conduction_spin_splitting_coefficient_α_eV_Å": 0}, "structure": {"cell": {"a": 5.365, "c": 15.342}, "sites": [["Na", "3a", 0, 0, 0], ["I", "3b", 0, 0, 0.5], ["F", "18f", 0.0226, 0.3739, 0.2426]], "relaxed_in": "r²SCAN", "starting_structure": "a calculated one, made by putting other elements into a structure from the Materials Project or the Crystallography Open Database and relaxing it with the learned potential PET-OMat"}, "ground_state": {"method": "r²SCAN", "program": "dft", "energy_above_hull_meV_per_atom": 31, "magnetic_order": "none"}, "notes_on_the_results": {"notes": ["Without the coupling, the conduction edge at the zone-boundary point k = (0, 0, 1.5) has three levels within 410 meV. With it, the second pair of levels there lies 883 meV higher than the first, and the third 1.16 eV higher. The closest fit to one threefold level has a split-off energy of 957 meV. That doesn't count as a value, since levels so far apart may be unrelated, and fit by chance.", "Without the coupling, the valence edge isn't a threefold level that lies clear of the other bands, so it gets no split-off energy."]}, "run_times": {"this_property": ["r²SCAN+SOC single point with band energies (8 atoms, 81 k-points, with a search for the band edges over many further k-points): 10 s on 16 vCPUs (Intel Xeon)."]}}